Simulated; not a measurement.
{"formula": "Na2AgF4", "space_group": "P2_1/c", "property": "quasiparticle band gap", "method": {"name": "G₀W₀ from r²SCAN, without phonons or spin–orbit coupling", "program": "VASP 6.6.1", "known_error": "We have no test on such magnets, and in our tests on 16 magnetic insulators of 3d metals, G₀W₀ from r²SCAN missed the measured gap, mostly an optical one, by 0.35 eV on average and by 1.1 at worst, and was usually too narrow."}, "notes": ["Whether the gap is direct is judged in the zone of the magnetic cell, which is twice as large as the crystal's primitive cell and folds its bands.", "Spin–orbit coupling on Ag could move the gap by tenths of an eV or more, either way.", "VASP gives the quasiparticle levels, in the ground state's magnetic order, and our own scripts extrapolate them in k-points and basis and interpolate them between k-points.", "The remaining notes are on the crystal's structure and ground state.", "r²SCAN can choose the wrong magnetic order, or give one to a crystal that really has none."], "values": {"band_gap_eV": 4.55, "gap_type": "indirect, but nearly direct", "least_direct_gap_eV": 4.63, "numerical_error_eV": 0.17, "band_gap_with_spin_orbit_eV": null, "band_gap_in_r²SCAN_eV": 1.35, "quasiparticle_weight_at_valence_top": 0.77, "quasiparticle_weight_at_conduction_bottom": 0.77}, "structure": {"cell": {"a": 3.305, "b": 10.306, "c": 6.121, "beta": 114.6}, "sites": [["Na", "4e", 0.257, 0.1496, 0.5343], ["Ag", "2a", 0, 0, 0], ["F", "4e", 0.0243, 0.6716, 0.6857], ["F", "4e", 0.4277, 0.5607, 0.2053]], "relaxed_in": "r²SCAN", "starting_structure": "a calculated one from the Materials Project"}, "ground_state": {"method": "r²SCAN", "program": "our DFT code", "energy_above_hull_meV_per_atom": 0, "band_gap_eV": 1.34, "magnetic_order": "antiferromagnetic"}, "notes_on_the_results": {"notes": ["By their charge within the atoms' spheres, the states at the top are 46% F p and 46% Ag d, and those at the bottom 57% Ag d and 33% F p. In these runs r²SCAN's own gap is 1.35 eV. The electrons' permittivity ε∞, in the RPA on r²SCAN's orbitals, is 2.3 on the finest mesh. The quasiparticles' weights Z are 0.77 at the top and 0.77 at the bottom.", "Convergence: meshes of 3 and 8 k-points, with the screening and the empty bands cut off at 100 eV, put the two edge states 4.71 eV apart. Extrapolating the mesh changes that by 0.00 eV, and extrapolating the basis by −0.16 eV. These steps are numerical, and only their sum is G₀W₀'s gap. The basis's effect was found on a coarse mesh, in the chemical cell with parallel spins, with cutoffs of up to 310 eV, and carried to these states by a fit on their orbitals. The gap's numerical error is about ±0.17 eV, mostly from the basis.", "With spin–orbit coupling and the spins along c, the gap is 4.55 eV. The shifts are those of like states in self-consistent r²SCAN+U, at the edges' k-points and others near them in energy. That run has a U of 4 eV, starts from the collinear filling of the d orbitals, and tries no other. These values with the coupling are unsure, since on Ag the coupling may be strong enough to reorder a shell or to bring another level to the gap, which such shifts would miss."]}, "run_times": {"this_property": ["Our DFT code, r²SCAN single point with band energies (28 atoms, 108 k-points, bands at 1 k-point, spin-polarised): 12 s on 16 vCPUs (Intel Xeon)."]}}